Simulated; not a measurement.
{"formula": "SrAl4", "space_group": "I4/mmm", "property": "Seebeck coefficient against doping and temperature", "of": {"carriers": "holes"}, "method": {"name": "Boltzmann equation at a constant relaxation time, on HSE06's bands with spin–orbit coupling, as our own script fitted them to its levels and r²SCAN's", "program": "The DFT code and BoltzTraP2 26.3.1", "known_error": "In our tests on five undoped semimetals at 300 K, it had the wrong sign in two, and missed the measured coefficients by 8 to 79 μV/K, while it gave another, Fe₂VAl, a false gap of about 1 eV. In later tests with the DFT code on ScAs and WSi₂, whose bands overlap by over 1 eV, it had the right signs, and missed their small coefficients by up to 7 μV/K. Our only test on a doped crystal whose bands overlap by over 0.1 eV in r²SCAN was Cu₃SbSe₄, which is really a semiconductor, and there it missed measured coefficients by up to 370 μV/K."}, "notes": ["BoltzTraP2 interpolated the bands from 777 k-points that symmetry leaves distinct, and misses further points near the edges by about 27 meV.", "Each mass is that of one parabolic band with as many holes and the same conductivity or Seebeck coefficient. Those are of the holes alone, and count the undoped crystal's own among them.", "The values without an axis are for grains of all orientations side by side.", "While one sign of carrier conducts, the coefficient depends on how the relaxation time changes with energy, and not on its length. The second set of values has scattering in proportion to the density of states, which in doped crystals missed measurements by more, nearly always falling short, and sometimes had the wrong sign. Among undoped semimetals it had the measured sign in CoSi, NbP, NbAs, TaAs and ScAs, but on r²SCAN's bands not in Fe₂VAl.", "Doping only moves the Fermi level in the static crystal's bands, which is crude at 10²¹ per cm³. Phonon drag and polarons are left out, and whether the crystal can be so doped or so heated isn't calculated."], "caution": "Some of these results are doubtful; see the notes after them.", "structure": {"cell": {"a": 4.455, "c": 11.208}, "sites": [["Sr", "2a", 0, 0, 0], ["Al", "4d", 0, 0.5, 0.25], ["Al", "4e", 0, 0, 0.3833]], "relaxed_in": "r²SCAN", "starting_structure": "a calculated one from the Materials Project"}, "values": {"seebeck_coefficient_microvolt_per_K": null}, "ground_state": {"method": "r²SCAN", "program": "dft", "energy_above_hull_meV_per_atom": 0, "magnetic_order": "none"}, "notes_on_the_results": {"notes": ["The interpolation misses further points near the edges by about 27 meV, which is more than our check allows. So the figures are only a guide, and aren't counted as this crystal's values.", "The bands are r²SCAN's, corrected by a fit to HSE06's own levels at 100 k-points. Near the edges the fit misses a point that is left out of it by about 19 meV, on average.", "The bands have an overlap of 0.71 eV, against an overlap of 0.62 eV in r²SCAN with spin–orbit coupling. A narrow gap or an overlap can change much with the method, and these results with it.", "Within 0.3 eV of their top, the valence bands have maxima at a point near k = (0.09, 0.08, 0.95) (4 valleys), at a point near k = (0.16, 0.16, 0.79) (8 valleys, 0.10 eV lower), at a point near k = (0, 0, 0.4) (2 valleys, 0.11 eV lower), at a point near k = (0.22, 0.12, 0.99) (8 valleys, shared by 2 bands, 0.16 eV lower) and further off at other points. Here k is in the reciprocal axes of the conventional cell. Valleys with a barrier of under 15 meV between them count as one.", "If the real crystal has a gap, even HSE06 may leave it too narrow or closed, since the structure was relaxed without one, which can move the bonds that set it.", "The undoped crystal's own electrons and holes change the coefficient by 10 μV/K or more up to 10²¹ per cm³ at 300 K, up to 10²¹ at 600 K and up to 10²¹ at 900 K, and the second set's often at heavier doping and lower temperature too. Those values, of which some even have their sign reversed, hang on the overlap, and on giving electrons and holes the same relaxation time.", "The undoped values hang on the overlap, and the coefficient above all on the assumption that electrons and holes have the same relaxation time. At 300, 600 and 900 K the two sets disagree even in its sign, so the bands alone don't settle it.", "The highest power factor is sought among the dopings of 10¹⁷ to 10²¹ per cm³ that give the coefficient the carriers' own sign, and leave the Fermi level within 0.5 eV of the overlap. At 900 K it is still rising at one of those limits. At 300 and 600 K there is no such doping. At 900 K its coefficient is under 100 μV/K in size, so the carriers' own conduction of heat would leave a poor thermoelectric."]}, "run_times": {"this_property": ["r²SCAN+SOC single point with band energies, 6 runs (5 atoms, 512 k-points): from 6 s (bands at 12 k-points) to 17 s (bands at 265 k-points) on 16 vCPUs (AMD EPYC), summing to 67 s.", "r²SCAN+SOC single point with band energies (5 atoms, 512 k-points, bands at 2 k-points): 11 s on 4 vCPUs (AMD EPYC).", "Gaussian-process model of a hybrid's correction to the bands, 5 runs: 2 to 3 s each on 4 vCPUs (AMD EPYC), summing to 11 s.", "HSE06+SOC single point with band energies, 4 runs (5 atoms, 75 k-points, light settings): from 26 s (bands at 20 k-points) to 36 s (bands at 28 k-points) on 16 vCPUs (AMD EPYC), summing to 2.0 min.", "BoltzTraP2, band interpolation and Boltzmann transport (5 atoms, 7 bands, 777 irreducible k-points): 33 s on 4 vCPUs (AMD EPYC).", "BoltzTraP2, band interpolation and search for valleys (5 atoms, 7 bands, 777 irreducible k-points): 26 s on 4 vCPUs (AMD EPYC).", "Together these used 56 vCPU-minutes."]}}